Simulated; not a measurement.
{"formula": "NdCrO3", "space_group": "Pnma", "property": "band gap", "method": {"name": "HSE06, without phonons or spin–orbit coupling", "program": "our DFT code", "known_error": "In our tests on 44 magnetic insulators of 3d metals, HSE06 missed the measured gap, mostly an edge of absorption, by 0.7 eV on average, and was usually too wide."}, "notes": ["Real 4f levels can lie within the gap, and absorb light below it.", "Excitations within a partly filled d shell can absorb light far below this gap.", "Coordinates of k are in the reciprocal axes of the conventional cell.", "The remaining notes are on the crystal's structure and ground state.", "Nd is calculated as trivalent, with its 4f electrons held in the core, so their moment and levels are left out. Its PAW file is pslibrary's, regenerated with an added f projector that was set by agreement with VASP.", "r²SCAN+U can choose the wrong magnetic order, or give one to a crystal that really has none."], "values": {"band_gap_eV": 4.4, "gap_type": "indirect", "valence_top_at": "zone-boundary point k = (0.5, 0, 0.5)", "conduction_bottom_at": "Γ", "least_direct_gap_eV": 4.47, "least_direct_gap_at": "Γ", "sizes_of_the_largest_moments_within_atomic_spheres_μB": {"Cr": 2.41}}, "measured": ["The measured optical gap is 3.1 eV, at room temperature, from a Tauc plot of absorption, on a polycrystal, taken here to be of the form with space group Pnma (Mannepalli et al., Bulletin of Materials Science, 2017). The calculation holds the 4f electrons of Nd in the core, and so leaves out their levels, which may set a measured gap.", "A measured optical gap includes the effect of vibrations, which usually narrow it, by as much as 1 eV in the widest gaps. The exciton's binding lowers it too, and only some calculations include that. It can lie above a calculated one where the gap is indirect or forbidden, or where it is read from a Tauc plot, which depends on the kind of transition that is assumed.", "Measured: ordered moment 2.6 μB (orthorhombic perovskite, for Cr, neutron diffraction).", "Measured: ordered moment 2.55 μB (for Cr, 4.2 K)."], "structure": {"cell": {"a": 5.517, "b": 7.714, "c": 5.428}, "sites": [["Nd", "4c", 0.0456, 0.25, 0.4895], ["Cr", "4a", 0, 0, 0], ["O", "4c", 0.4816, 0.25, 0.5805], ["O", "8d", 0.2113, 0.543, 0.7105]], "relaxed_in": "r²SCAN+U (U = 1 eV on Cr)", "starting_structure": "a measured one from the Crystallography Open Database"}, "ground_state": {"method": "r²SCAN+U", "program": "our DFT code", "energy_above_hull_meV_per_atom": 0, "band_gap_eV": 2.95, "magnetic_order_without_4f_moments": "antiferromagnetic"}, "run_times": {"this_property": ["Our DFT code, HSE06 single point with band energies (20 atoms, 32 k-points, bands at 2 k-points, spin-polarised): 3.5 min on 16 vCPUs (AMD EPYC)."]}}